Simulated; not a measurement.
{"material": "amorphous Ge₄₉S₃₇Se₁₄", "family": "infrared chalcogenide glasses", "design": {"base": "Ge", "second": "S", "second_percent": 37, "third": "Se", "third_percent": 14, "fourth": null, "fourth_percent": 0}, "nominal_atomic_percent": {"Ge": 49.0, "S": 37.0, "Se": 14.0}, "method": "One cell of this glass, which learned potentials quenched from the melt and DFT then relaxed. One cell's values scatter about the glass's. The melts were cooled under a load, which was chosen to bring six trial glasses near their measured densities. So fast a quench leaves more disorder than a real glass has, and the composition may really crystallise or unmix. VASP then calculated the cells in r²SCAN+rVV10 at one k-point, without spin. A cell counts as relaxed if no force is over 0.15 eV/Å. A learned potential proposes how the ions follow a strain or a field, and directions in which it slides are pinned. That can leave one cell's modulus a fifth too high. The moduli are Voigt's averages, an upper bound. Neighbours are counted within 0.4 Å of the sum of their covalent radii but not across four-membered rings, and their means are over the atoms. The mean bond length averages each kind of bond's median. The formation energy is from the elements' crystals and molecules, whose runs had their own cutoff and k-meshes, with no correction. The electrons' responses are plain r²SCAN's. The spectrum is of independent electrons on a finer mesh, with the empty bands raised by HSE06's shift. Tauc's line is fitted where α is 100,000 to 400,000 per cm. The index is at 1550 nm, from that spectrum alone. The index leaves out the defects' absorption, below the Tauc gap or under 0.25 eV in r²SCAN. A nearly gapless cell's index can be a fifth from the others'.", "check_against_measurements": {"summary": "Against measurements on chalcogenide films and glasses, this method's mean error, and its root-mean-square error in a change, were: density 3% low and 4% (32 cases, and 1 with no value); Young's modulus 14% low and 20% (32 cases); index 7% high and 11% (18 cases); dielectric constant κ 4% high and 24% (8 cases, and 2 with no value); Tauc gap 22% low and 29% (27 cases). Over amorphous materials of all sorts, they were 1% high and 2% for 50 bond lengths, and 1% high and 13% for 53 coordination numbers. Between like materials the Tauc gap did no better than predicting no change. There were too few cases to judge dielectric constant κ. No formation energy or thermal conductivity was compared.", "properties": {"density": {"bar": "met", "least_change_taken_as_resolved": "10%"}, "Young's modulus": {"bar": "missed, with an error in a change of 20%, against a bar of 13% and 44% for predicting no change", "least_change_taken_as_resolved": "22%"}, "refractive index": {"bar": "missed, with an error in a change of 11%, against a bar of 3.5% and 22% for predicting no change", "least_change_taken_as_resolved": "13%"}, "mean bond length": {"bar": "missed, with an error in a change of 2.7% among films, against a bar of 2% and 22% for predicting no change", "least_change_taken_as_resolved": "4%"}, "mean coordination number": {"bar": "missed, with an error in a change of 13% (15% among films), against a bar of 10% and 69% for predicting no change", "least_change_taken_as_resolved": "17%"}}, "failed": {"Tauc gap, between like materials": "an error in a change of 29%, against a bar of 9% and 24% for predicting no change"}}, "atoms_in_the_cell": {"Ge": 49, "S": 37, "Se": 14}, "density_g_per_cm3": 3.936, "youngs_modulus_gpa": 27.7, "mean_coordination": 3.02, "mean_bond_length_angstrom": 2.43, "formation_energy_ev_per_atom": -0.159, "bulk_modulus_gpa": 21.531, "shear_modulus_gpa": 10.774, "failures": [], "structure_from_the_learned_potential": {"cubic_cell_side_angstrom": 13.507, "positions_angstrom": {"Ge": [[1.285, 12.776, 12.896], [8.483, 8.902, 1.358], [10.224, 10.672, 1.655], [7.945, 5.953, 7.788], [8.336, 5.56, 2.1], [6.618, 11.635, 12.938], [8.538, 12.862, 10.598], [11.695, 0.469, 1.453], [0.216, 5.781, 10.029], [0.885, 4.113, 1.35], [9.411, 8.531, 5.467], [5.061, 7.358, 9.81], [2.157, 0.864, 10.023], [4.917, 2.329, 3.112], [1.857, 1.278, 3.959], [9.773, 6.141, 9.703], [1.868, 4.289, 11.307], [2.956, 12.827, 5.22], [2.018, 7.356, 1.272], [4.186, 4.266, 6.321], [10.761, 2.515, 6.524], [11.83, 9.01, 12.099], [10.101, 9.618, 8.544], [0.016, 2.831, 3.356], [11.567, 12.166, 4.475], [5.505, 3.478, 9.61], [1.555, 9.322, 4.998], [4.811, 11.732, 9.72], [7.799, 4.581, 5.683], [5.488, 6.78, 12.291], [0.1, 10.567, 2.056], [0.293, 10.439, 9.098], [5.537, 7.905, 3.306], [6.619, 9.001, 8.648], [8.574, 1.895, 11.149], [12.881, 0.167, 7.856], [6.403, 9.063, 13.348], [10.478, 3.874, 8.763], [7.403, 3.468, 12.814], [3.134, 12.683, 1.213], [3.231, 7.22, 6.69], [4.052, 4.66, 12.632], [11.451, 4.128, 12.709], [1.583, 10.724, 11.319], [5.512, 11.661, 3.341], [13.211, 6.704, 3.87], [0.076, 7.917, 8.636], [7.217, 1.236, 7.572], [1.037, 3.826, 6.923]], "S": [[5.12, 2.347, 7.556], [3.078, 11.509, 3.205], [11.981, 6.007, 11.43], [0.794, 7.353, 6.54], [13.205, 4.481, 4.851], [10.699, 0.414, 7.581], [11.439, 2.287, 2.899], [9.221, 5.467, 4.173], [6.126, 13.042, 11.063], [6.286, 6.271, 1.724], [8.413, 2.357, 5.821], [13.501, 11.606, 7.152], [2.963, 7.365, 9.047], [8.528, 3.491, 1.27], [9.566, 10.622, 6.67], [0.697, 1.498, 6.625], [5.273, 2.811, 13.152], [2.848, 1.372, 1.832], [4.872, 9.322, 1.497], [7.281, 7.923, 6.715], [3.031, 0.526, 11.99], [8.419, 9.27, 9.996], [6.039, 11.056, 7.985], [9.764, 7.047, 1.176], [12.862, 4.237, 8.573], [5.829, 4.659, 4.705], [13.34, 12.801, 2.867], [2.484, 3.034, 9.504], [8.731, 12.388, 12.922], [3.49, 9.478, 6.123], [7.857, 2.94, 9.212], [0.651, 8.751, 11.952], [2.048, 7.227, 3.652], [10.734, 2.675, 10.843], [5.736, 5.579, 8.39], [3.029, 5.009, 1.217], [3.098, 3.244, 4.354]], "Se": [[5.212, 0.334, 4.744], [11.127, 7.511, 7.943], [0.314, 2.979, 12.758], [13.344, 0.428, 10.196], [13.167, 6.174, 1.309], [3.959, 10.063, 11.167], [9.727, 12.779, 2.703], [7.755, 9.307, 3.62], [7.528, 5.595, 11.753], [11.553, 10.795, 10.08], [11.994, 11.104, 0.09], [11.605, 9.767, 3.506], [5.605, 13.069, 1.129], [3.206, 12.922, 8.474]]}}, "structure_relaxed_by_dft": {"cubic_cell_side_angstrom": 13.515, "positions_angstrom": {"Ge": [[1.393, 12.766, 12.973], [8.417, 8.952, 1.398], [10.218, 10.645, 1.725], [7.894, 5.862, 7.956], [8.324, 5.592, 2.138], [6.748, 11.678, 13.036], [8.545, 12.908, 10.575], [11.66, 0.424, 1.448], [0.486, 5.799, 9.978], [0.811, 4.046, 1.263], [9.372, 8.535, 5.595], [4.978, 7.322, 9.92], [2.157, 0.775, 9.939], [4.922, 2.37, 3.174], [1.852, 1.353, 3.95], [9.923, 6.174, 9.858], [1.818, 3.988, 11.284], [2.899, 12.893, 5.206], [2.114, 7.18, 1.102], [4.122, 4.341, 6.409], [10.736, 2.545, 6.5], [11.877, 9.04, 12.047], [10.129, 9.627, 8.618], [13.5, 2.852, 3.314], [11.461, 12.314, 4.511], [5.446, 3.413, 9.635], [1.64, 9.263, 4.707], [4.833, 11.648, 9.881], [7.768, 4.602, 5.743], [5.301, 6.671, 12.452], [0.079, 10.508, 2.197], [0.403, 10.459, 8.924], [5.501, 7.879, 3.364], [6.698, 8.885, 8.875], [8.604, 1.96, 11.135], [12.792, 0.184, 7.8], [6.345, 9.089, 13.357], [10.554, 3.94, 8.761], [7.483, 3.538, 12.83], [3.294, 12.763, 1.211], [3.43, 7.358, 6.603], [4.056, 4.388, 12.431], [11.431, 4.133, 12.634], [1.576, 10.829, 11.251], [5.41, 11.471, 3.415], [13.298, 6.718, 3.779], [0.138, 7.932, 8.5], [7.213, 1.24, 7.558], [0.983, 3.831, 6.849]], "S": [[5.108, 2.329, 7.543], [2.965, 11.59, 3.153], [12.155, 5.988, 11.323], [0.963, 7.455, 6.382], [13.1, 4.532, 4.761], [10.603, 0.487, 7.647], [11.42, 2.181, 3.002], [9.171, 5.549, 4.237], [6.126, 13.036, 11.156], [6.255, 6.24, 1.755], [8.394, 2.377, 5.793], [13.431, 11.699, 7.005], [3.141, 8.019, 8.833], [8.603, 3.533, 1.297], [9.491, 10.644, 6.785], [0.487, 1.552, 6.511], [5.418, 2.728, 13.2], [2.912, 1.425, 1.839], [4.847, 9.374, 1.57], [7.255, 7.89, 6.878], [2.946, 0.673, 11.976], [8.531, 9.277, 10.161], [6.025, 10.899, 8.156], [9.738, 7.112, 1.243], [12.87, 4.41, 8.448], [5.778, 4.736, 4.789], [13.291, 12.77, 2.923], [2.464, 2.9, 9.325], [8.893, 12.378, 12.838], [3.644, 9.561, 5.729], [7.827, 2.976, 9.206], [0.685, 8.86, 11.996], [2.156, 7.114, 3.507], [10.805, 2.644, 10.778], [5.603, 5.541, 8.459], [2.96, 4.804, 1.063], [3.064, 3.29, 4.38]], "Se": [[5.18, 0.311, 4.788], [11.068, 7.502, 7.943], [0.104, 2.766, 12.836], [13.342, 0.398, 10.113], [13.187, 6.167, 1.212], [3.962, 10.119, 11.446], [9.624, 12.785, 2.649], [7.7, 9.286, 3.697], [7.456, 5.677, 11.797], [11.673, 10.824, 10.035], [12.013, 11.044, 0.173], [11.532, 9.849, 3.661], [5.774, 13.044, 1.344], [3.247, 12.745, 8.506]]}}, "run_times": ["melt and quench on a learned NEP in LAMMPS, and an anneal on PET-MAD-S 1.6, 6 runs (100 atoms): 1,280 to 1,646 s each on 4 vCPUs (AMD EPYC).", "r²SCAN+rVV10 relaxation in VASP, 6 runs (100 atoms): 372 to 916 s each on 16 vCPUs (AMD EPYC, Intel Xeon).", "r²SCAN response to a field in VASP, 4 runs (100 atoms): 1,405 to 1,769 s each on 16 vCPUs (AMD EPYC, Intel Xeon).", "r²SCAN+rVV10 force constants in VASP, 4 runs (100 atoms): 434 to 777 s each on 16 vCPUs (AMD EPYC, Intel Xeon).", "r²SCAN+rVV10 elastic constants in VASP, 6 runs (100 atoms): 632 to 1,196 s each on 16 vCPUs (AMD EPYC, Intel Xeon).", "HSE06 levels in VASP, 4 runs (100 atoms): 108 to 190 s each on 16 vCPUs (AMD EPYC, Intel Xeon).", "r²SCAN optical spectrum in VASP, 4 runs (100 atoms): 344 to 736 s each on 16 vCPUs (AMD EPYC, Intel Xeon)."]}